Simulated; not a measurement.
{"formula": "CuGePS", "space_group": "R3m", "property": "point defect", "of": {"defect": "P on S's site"}, "method": {"name": "HSE06 supercell at one k-point, with the atoms held where r²SCAN left them after a search in PBEsol, and corrected for its size", "program": "VASP 6.6.1, with our DFT code for the band gap and the permittivities, our DFT code for the step to the valence-band top, and pydefect 0.10.1 for the correction", "known_error": "This sort of defect wasn't checked systematically, but donors' levels deeper than 0.1 eV were 0.3 eV from measured ones on average, and anion vacancies' 0.5 eV; those tests had no host whose gap r²SCAN closes. Any check of this hybrid's levels against measurement, here or in the notes, used r²SCAN's step from the supercell's highest filled level to the valence-band top. None was repeated with the hybrid's own step, which is used here. That step is calculated in our DFT code, and is taken to be the same in VASP."}, "notes": ["Only the nearest neighbours are listed, so longer bonds may be left out.", "The remaining notes are on the crystal's structure and ground state.", "r²SCAN puts Cu's and Ag's filled d levels too high, so such a compound's gap is typically 0.6 to 1.1 eV too narrow, and can close."], "caution": "Some of these results are doubtful; see the notes after them.", "structure": {"cell": {"a": 3.747, "c": 18.463}, "sites": [["Cu", "3a", 0, 0, 0], ["Ge", "3a", 0, 0, 0.4928], ["P", "3a", 0, 0, 0.8798], ["S", "3a", 0, 0, 0.3731]], "relaxed_in": "r²SCAN", "starting_structure": "a calculated one, made by putting other elements into a structure from the Materials Project or the Crystallography Open Database and relaxing it with the learned potential PET-OMat"}, "values": {"host_band_gap_eV": 0.64, "stable_charges": [0, -1], "transition_levels": [{"charges": "0/-1", "above_valence_band_eV": null, "below_conduction_band_eV": null}]}, "ground_state": {"method": "r²SCAN", "program": "our DFT code", "energy_above_hull_meV_per_atom": 0, "magnetic_order": "none"}, "notes_on_the_results": {"notes": ["Charges from +1 to −1 were calculated, in a supercell of 48 atoms whose images lie 9.9 Å apart. There, at one mean-value k-point, away from Γ, VASP relaxed seven defect structures with PBEsol, and then, with r²SCAN, the best at each charge that the defect held. A relaxation stops, often at its first step in the second functional, once it is predicted to gain under 4 meV more in the first or 8 meV in the second, and that gain is counted. One that runs out of steps may have up to 50 meV left. The size correction (after Kumagai and Oba) uses a static permittivity of 11.7 to 13.2 by axis, from our DFT code's perturbation theory with r²SCAN. That functional gives this crystal next to no gap, so the permittivity is a rough one, from a coarse k-mesh that avoids the points of high symmetry.", "VASP then ran HSE06 on three of the defect's structures and on the perfect cell, with the atoms held. Those are the states that were stable in r²SCAN or might become so, and the hybrid hasn't tested any other charge. The valence-band top is the perfect cell's highest level, moved by HSE06's own step from its k-point to the true top, and the gap of 0.6 eV is HSE06's by our DFT code. The step from the perfect cell's highest filled level to the valence-band top is 0.30 eV, by two HSE06 runs in our DFT code on r²SCAN's structures: the perfect supercell at its one k-point, and the crystal's own cell on a k-mesh. Having only one k-point shifts that level, usually downwards through the exact exchange, and counting the step from it cancels that error.", "A carrier that is widely spread in r²SCAN isn't shown to be localised in the hybrid. In so small a cell its exchange with itself and the size correction then make its level too deep, so that isn't settled. In our tests such acceptors came out 0.15 to 0.35 eV deeper than measured.", "As the Fermi level rises through the gap, the defect's charge goes from 0 to −1. (0/−1) isn't settled, and came out 0.42 eV above the valence-band top and 0.23 eV below the conduction-band bottom. No positive state was found to be stable in the gap (though the crossing (+1/0) lies only 0.08 eV inside the valence band).", "Counting from the valence-band top, the study from r²SCAN's energies, in the same gap, has (0/−1) at 0.13 eV.", "At a charge of −1, it has 1 Ge at 2.21 Å and 3 Cu at 2.23 Å, where S had 1 Ge at 2.21 Å and 3 Cu at 2.28 Å. At a charge of 0, with one unpaired electron and 51% of the atoms' spin on one P and three Cu, it has 3 Cu at 2.23 to 2.26 Å and 1 Ge at 2.23 Å, where S had 1 Ge at 2.21 Å and 3 Cu at 2.28 Å.", "Not every starting structure settled in the search for a distortion that traps a hole at a charge of −1, so a lower state at a charge of 0 may have been missed."]}, "run_times": {"this_property": ["Our DFT code, r²SCAN single point, 2 runs (4 atoms): 5 s (108 k-points) and 19 s (2,916 k-points) on 4 vCPUs (AMD EPYC).", "Our DFT code, HSE06 single point with band energies, 2 runs (4 atoms, 196 k-points): 21 s (bands at 1 k-point) and 25 s (bands at 3 k-points) on 16 vCPUs (AMD EPYC).", "Our DFT code, HSE06 single point (4 atoms, 196 k-points): 13 s on 16 vCPUs (AMD EPYC).", "Our DFT code, r²SCAN single point with band energies (4 atoms, 256 k-points, bands at 4 k-points): 6 s on 4 vCPUs (AMD EPYC).", "Our DFT code, r²SCAN DFPT permittivity and Born charges with their ground state (4 atoms, 108 k-points): 81 s on 4 vCPUs (AMD EPYC).", "Our DFT code, r²SCAN DFPT Γ-point phonons with their ground state (4 atoms, 108 k-points): 3.5 min on 4 vCPUs (AMD EPYC).", "pydefect, finite-size charge corrections, 9 runs: 2 to 3 s each on 4 vCPUs, summing to 23 s.", "Our DFT code, HSE06 single point of the perfect supercell for the step to the valence-band top (48 atoms, 1 k-point): 34 s on 16 vCPUs (Intel Xeon).", "Our DFT code, HSE06 single point with band edges for the step to the valence-band top (4 atoms, 256 k-points): 21 s on 16 vCPUs (Intel Xeon).", "Its runs, timed or not, include those on the perfect crystal, and the semilocal search for the defect's structures."]}}